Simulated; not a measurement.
{"formula": "BaCa2Pt2", "space_group": "I4/mmm", "property": "orbital make-up of the electronic states", "method": {"name": "r²SCAN, with Löwdin's projections of the states", "program": "our DFT code", "known_error": "In our tests on 61 crystals, our DFT code and VASP agreed within 0.05 eV on a centre and 1 point on a share nine times in ten, but another choice of orbitals often changes a share by 10 to 60% of itself, and typically moves a centre by 0.1 eV, or by 0.3 for an early metal's d and 0.7 for a metal's p."}, "notes": ["Our DFT code projects the states on free atoms' orbitals, made orthogonal by Löwdin's method, and our own script averages over energy, so counts and shares are approximate.", "A shell's centre is the mean energy of the middle 80% of its filled states, over all its element's atoms, and its marks are the means around their 10% and 90% points. Its count includes its share of the bonds, so a formally empty shell has one too.", "Energies are from the Fermi level, and states are counted down to −12 eV, or −17 for Ba 5p. A shell may have gaps between its marks, so its centre is a mean and needn't be a level. Weight in a distant band can pull a mark far out, and the centre too.", "Densities of states are of both spins, and are converged to about 5%, except beside narrow peaks and in dips. Those at the Fermi level are averaged over about 0.1 eV, so beside a steep edge they take in its tail.", "The rest of the states lies in shells that aren't named, such as most elements' outer s, or in no orbital, as between the atoms. Most metals' empty p shells aren't projected on, so their neighbours' counts and shares take in part of that weight.", "The empty d shells of Ba and Ca are projected on for the shares, and not for the counts.", "The d shells of Ba and Ca are wide enough to take in part of the neighbours' states, so their weight at the Fermi level can be too high.", "These states are calculated without spin–orbit coupling, which would split Ba 5p and Pt 5d."], "values": {"filled_shells": {"Ba 5p": {"electrons_per_atom": 6.0, "centre_eV": -14.14, "lower_mark_eV": -14.3, "upper_mark_eV": -14.0}, "Pt 5d": {"electrons_per_atom": 9.5, "centre_eV": -2.88, "lower_mark_eV": -3.7, "upper_mark_eV": -2.1}}, "states_at_the_fermi_level_per_eV_per_atom": 0.54, "mean_states_per_eV_per_atom_in_ranges_from_the_fermi_level": {"−1.5 to 0 eV": 0.28, "−0.3 to 0 eV": 0.45, "0 to 0.3 eV": 0.52, "0 to 1.5 eV": 0.82}, "shares_at_the_fermi_level_percent": {"Ca 3d": 38, "Ba 5d": 16, "Pt 5d": 10, "the rest": 36}, "states_at_the_fermi_level_per_eV_per_atom_of_its_element": {"Ba 5d": 0.44, "Ca 3d": 0.51, "Pt 5d": 0.14}}, "structure": {"cell": {"a": 4.705, "c": 12.598}, "sites": [["Ba", "2a", 0, 0, 0], ["Ca", "4d", 0, 0.5, 0.25], ["Pt", "4e", 0, 0, 0.3939]], "relaxed_in": "r²SCAN", "starting_structure": "a calculated one from the Open Quantum Materials Database"}, "ground_state": {"method": "r²SCAN", "program": "our DFT code", "energy_above_hull_meV_per_atom": 63, "magnetic_order": "none"}, "notes_on_the_results": {"notes": ["Within 1.5 eV of the Fermi level the density of states, per eV and atom and averaged over about 0.1 eV, is highest (1.72) at +1.15 eV. It stays above half of that from +0.93 to +1.48 eV. Within 1.5 eV of the Fermi level it is lowest (0.067) at −1.30 eV."]}, "run_times": {"this_property": ["Our DFT code, r²SCAN single point with density of states, 2 runs (5 atoms, 8×8×8 k-mesh, 15×15×15 k-mesh for the density of states): 88 s each on 4 vCPUs (Intel Xeon).", "Of these, the runs added for the analysis of the shells (methods run: r²SCAN) used 5.9 vCPU-minutes.", "Of these, the runs added for the analysis of the Fermi level (methods run: r²SCAN) used 5.9 vCPU-minutes.", "A calculation may also rest on runs that weren't added for it."]}}